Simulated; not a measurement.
{"formula": "LiVO3", "space_group": "C2/c", "property": "effective masses", "method": {"name": "r²SCAN without spin–orbit coupling or phonons, as the bare bands' conductivity masses, averaged over each edge's carriers at 300 K", "program": "The DFT code and BoltzTraP2 26.3.1"}, "notes": ["A carrier's mass is the harmonic mean over directions.", "The distance to the next band is the least at one k-point, among the states within 0.1 eV of the edge.", "Coordinates of k are in the reciprocal axes of the conventional cell.", "The remaining notes are on the crystal's structure and ground state.", "In a chromate or an alkali metal's vanadate, the gap in r²SCAN can be too wide, as four were by 15 to 23% in our tests."], "caution": "Some of these results are doubtful; see the notes after them.", "structure": {"cell": {"a": 10.228, "b": 8.348, "c": 5.838, "beta": 111.24}, "sites": [["Li", "4e", 0, 0.0794, 0.25], ["Li", "4e", 0, 0.7214, 0.25], ["V", "8f", 0.2149, 0.4047, 0.2357], ["O", "8f", 0.1119, 0.1116, 0.6635], ["O", "8f", 0.1475, 0.4707, 0.9224], ["O", "8f", 0.1478, 0.2266, 0.221]], "relaxed_in": "r²SCAN", "starting_structure": "a calculated one from the Materials Project"}, "values": {"electron_mass_mₑ": 6.3, "electron_masses_by_direction_mₑ": {"at 15° from [10−1]": 4.6, "along b": 6.5, "at 17° from [101]": 9.7}, "electron_density_of_states_mass_mₑ": 8.5, "effective_density_of_conduction_states_at_300_K_per_cm3": 6.2e+20, "conduction_bottom_at": "near k = (1.06, 0, −0.23)", "distance_to_the_next_conduction_band_eV": 0.03, "hole_mass_mₑ": 6.1, "hole_masses_by_direction_mₑ": {"at 7° from the normal to the bc plane": 3.4, "along b": 6.3, "at 7° from c": 22}, "hole_density_of_states_mass_mₑ": 10, "effective_density_of_valence_states_at_300_K_per_cm3": 8e+20, "valence_top_at": "Γ", "distance_to_the_next_valence_band_eV": 0.0}, "ground_state": {"method": "r²SCAN", "program": "dft", "energy_above_hull_meV_per_atom": 0, "magnetic_order": "none"}, "notes_on_the_results": {"notes": ["A check of the slopes at some points suggests that the interpolation makes the holes about 8% too heavy."], "on_the_method": {"known_error": "We have no test on bands as narrow as its electrons' and holes', whose masses depend strongly on the functional, and whose real carriers often hop as small polarons."}}, "run_times": {"this_property": ["r²SCAN single point with band energies, 5 runs (20 atoms, 36 k-points): from 7 s (bands at 72 k-points) to 14 s (bands at 320 k-points) on 16 vCPUs (AMD EPYC), summing to 57 s.", "r²SCAN single point with band energies (20 atoms, 36 k-points, bands at 2 k-points): 8 s on 4 vCPUs (AMD EPYC).", "BoltzTraP2, band interpolation and Boltzmann transport (20 atoms, 10 bands, 470 irreducible k-points): 9 s on 4 vCPUs (AMD EPYC).", "Together these used 16 vCPU-minutes."]}}